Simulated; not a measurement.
{"formula": "K2Ba3I8", "space_group": "C2/m", "property": "orbital make-up of the electronic states", "method": {"name": "r²SCAN+rVV10, with Löwdin's projections of the states", "program": "our DFT code", "known_error": "In our tests on 61 crystals, our DFT code and VASP agreed within 0.05 eV on a centre and 1 point on a share nine times in ten, but another choice of orbitals often changes a share by 10 to 60% of itself, and typically moves a centre by 0.1 eV, or by 0.3 for an early metal's d and 0.7 for a metal's p."}, "notes": ["Our DFT code projects the states on free atoms' orbitals, made orthogonal by Löwdin's method, and our own script averages over energy, so counts and shares are approximate.", "A shell's centre is the mean energy of the middle 80% of its filled states, over all its element's atoms, and its marks are the means around their 10% and 90% points. Its count includes its share of the bonds, so a formally empty shell has one too.", "Energies are from the valence-band top, and states are counted down to −17 eV. A shell may have gaps between its marks, so its centre is a mean and needn't be a level. Weight in a distant band can pull a mark far out, and the centre too.", "The shares of the highest filled and the lowest empty state are means over any states that are degenerate with them. Those within 0.3 eV can differ, since a flatter band nearby can outweigh that state.", "The rest of the states lies in shells that aren't named, such as most elements' outer s, or in no orbital, as between the atoms. Most metals' empty p shells aren't projected on, so their neighbours' counts and shares take in part of that weight.", "The empty d shell of Ba is projected on for the shares, and not for the counts.", "The d shell of Ba is wide enough to take in part of the neighbours' states, so its weight in the filled states can be too high.", "These states are calculated without spin–orbit coupling, which would split Ba 5p and I 5p.", "The remaining notes are on the crystal's structure and ground state.", "The gap of a halide in r²SCAN+rVV10 is typically 25 to 35% too narrow, by our tests.", "With spin–orbit coupling a gap in r²SCAN+rVV10 is usually too narrow, so it needn't be nearer the real one than the gap without."], "structure": {"cell": {"a": 17.54, "b": 10.001, "c": 8.45, "beta": 109.58}, "sites": [["K", "4i", 0.2646, 0, 0.848], ["Ba", "2a", 0, 0, 0], ["Ba", "4h", 0, 0.2622, 0.5], ["I", "4i", 0.1143, 0, 0.4221], ["I", "4i", 0.3808, 0, 0.5814], ["I", "8j", 0.1211, 0.2337, 0.9108]], "relaxed_in": "r²SCAN+rVV10", "starting_structure": "a calculated one from the Alexandria database"}, "values": {"filled_shells": {"K 3p": {"electrons_per_atom": 6.0, "centre_eV": -12.55, "lower_mark_eV": -12.6, "upper_mark_eV": -12.5}, "Ba 5p": {"electrons_per_atom": 6.0, "centre_eV": -11.88, "lower_mark_eV": -12.2, "upper_mark_eV": -10.8}, "I 5p": {"electrons_per_atom": 5.8, "centre_eV": -0.77, "lower_mark_eV": -1.4, "upper_mark_eV": -0.2}}, "shares_within_0.3_eV_of_the_valence_band_top_percent": {"I 5p": 96, "Ba 5d": 2, "the rest": 1}, "shares_within_0.3_eV_of_the_conduction_band_bottom_percent": {"Ba 5d": 84, "I 5p": 6, "the rest": 10}, "shares_of_the_highest_filled_state_percent": {"I 5p": 98, "Ba 5d": 1, "the rest": 1}, "shares_of_the_lowest_empty_state_percent": {"Ba 5d": 88, "I 5p": 4, "the rest": 8}}, "ground_state": {"method": "r²SCAN+rVV10", "program": "our DFT code", "energy_above_hull_meV_per_atom": 97, "magnetic_order": "none"}, "notes_on_the_results": {"notes": ["The highest energy at which K 3p holds most of the states is −12.53 eV, and the next band begins 0.20 eV above that. The highest energy at which Ba 5p holds most of the states is −11.73 eV, and the next band begins 0.60 eV above that."]}, "run_times": {"this_property": ["Our DFT code, r²SCAN+rVV10 single point with density of states, 2 runs (13 atoms, 36 k-points, 7×7×7 k-mesh for the density of states): 34 s to 1.7 min each on 16 vCPUs.", "Of these, the runs added for the analysis of the shells (methods run: r²SCAN+rVV10) used 27 vCPU-minutes.", "Of these, the runs added for the analysis of the band edges (methods run: r²SCAN+rVV10) used 9.1 vCPU-minutes.", "A calculation may also rest on runs that weren't added for it."]}}